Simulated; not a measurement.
{"film": "amorphous InGaZnO₄ of low density (5.53 g/cm³)", "defect": "one added H", "method": "Plane-wave PAW DFT in VASP 6.6.1, with the potentials In_d, Ga_d_GW, Zn, O and H, at 450 eV, in a periodic amorphous cell of about 72 metal atoms, made self-consistent at the one k-point (¼, ¼, ¼). Each run begins with a rough one in PBEsol, which in a charged cell gives a BRMIX warning, as it starts from neutral atoms. Every run is a single point at a structure that r²SCAN relaxed in our DFT code, in a cell that a learned potential had quenched. A defect's structure is a minimum from a search about one site. It needn't be the lowest there, nor its charge the stable one. The cell has one defect for about 100 O, and a uniform background cancels any charge. Its O are matched to the perfect film's by the least movement, which also names any vacant site, and a distance from the defect is from the nearest of that site and its H. r²SCAN and LAK are meta-GGAs, and HSE06 is a screened hybrid. A quadrupole coupling, as NMR sees it, is C_Q = eQV_zz/h, where V_zz is the largest principal value in size of the electric field gradient at the nucleus, with the atoms at rest and no spin. η is that tensor's asymmetry, from 0 to 1, and near 1 the sign of C_Q means little. Q is 2.85783 for ²H, −25.58 for ¹⁷O, 772 for ¹¹⁵In, 107 for ⁷¹Ga and 122 for ⁶⁷Zn, in mb (Pyykkö, Mol. Phys. 116, 1328, 2018), the last good to 8%. The cores are frozen, so their polarisation is left out. The atoms described are any H, any hydroxyl's O, the nearest metal to any H on metal and, where electrons are trapped, the nearby metal or pair of metals whose spheres gain most s electrons in r²SCAN. Beside an H, those must also match the metals that hold the electrons in our DFT code. If that leaves no O or no metal, the most changed one is added, which is that within 4 Å whose 1s level the defect moves most, up or down. In, Ga and Zn count as bonded to O within 2.65, 2.35 and 2.5 Å, and to H within 2.45, 2.2 and 2.25, and H to O within 1.3.", "film's_making": "The film is modelled by 8 cubic, periodic and stoichiometric cells of 168 atoms, with no surface and no hydrogen of their own. A learned potential cooled each from a melt, at 10 K/ps from 1,900 to 700 K, in a swollen box that it then released, which left it less dense, with wider voids. r²SCAN relaxed the cells to zero pressure, though a cube keeps a shear stress of about 1 GPa, and aged them: it put a vacancy (neutral, and +2) or a proton at each O, or a hydride beside each metal atom, relaxed, undid that and relaxed again, and kept any form that was over 0.04 eV lower with no O–O or metal–metal bond. A wider search can still find lower ones. A sputtered or ALD film isn't made so, and its structure may differ.", "known_errors": "Against PySCF's r²SCAN with all electrons in 11 small molecules, the gradients at In, Ga and Zn were on average 10 to 12% too small with the usual potentials, and 2 to 4% with semicore ones, which free the next s and p shells. With either they were about 4% too small at O, and 3% too large at H. In four cells of amorphous InGaZnO₄, semicore potentials raised In's by 10%, Ga's by 9% and Zn's by 4%. No value here is corrected for that. In five defects' cells with the usual potentials, a cutoff of 600 eV or four k-points moved an element's in r²SCAN by under 1% on average. No larger cell was tried, and no second code has repeated a film.", "lab_check": "Against seven measured couplings of Zn, Ga and O in crystalline oxides and hydroxides, r²SCAN's median miss was 20%, which misses our bar of 15%, LAK's 20% and HSE06's 18%. r²SCAN's were 20 to 26% too small at three Ga, 43% at the one Zn, and up to 17% too large at three O. With semicore potentials, which we tried afterwards, its median miss was 18%. We found none at In or H, or in a film.", "series": "Quadrupole couplings: added H atoms in amorphous InGaZnO₄ of low density (5.53 g/cm³)", "cell": {"name": "cell 2, site 153", "atoms_with_no_defect": "In24 Ga24 Zn24 O96", "side_Å": 12.94, "film's_density_g/cm³": 5.53}, "charge": "−1", "hydrogen_is": "H on metal", "atoms_within_4_Å_of_the_defect_or_described_below,_by_their_numbers_in_this_cell,_xyz_in_Å": "H 168: 0.00 0.00 0.00; Zn 56: -1.29 -0.56 -0.90; Ga 39: 1.16 0.07 1.37; Zn 58: 1.28 1.14 -1.36; O 123: 1.38 1.79 0.63; O 158: 0.03 -1.83 -1.70; O 94: -0.30 -0.36 2.46; O 128: -0.65 1.40 -1.97; O 141: 2.01 -1.47 0.64; O 74: -1.99 -2.09 0.39; Ga 31: 1.70 -2.12 -1.06; O 157: -3.01 0.44 -0.42; Ga 24: -1.53 2.58 -0.70; O 153: 2.52 -0.34 -1.85; O 152: -1.77 2.41 1.15; Zn 63: -1.75 -1.61 2.19; Zn 61: -0.73 -3.56 -0.14; In 6: 0.15 3.21 1.82; O 92: 2.30 -0.31 2.93; O 140: -2.53 -1.00 -2.65; O 127: -0.19 3.89 -0.72", "about_this_form": ["This form came from a search for H on metal, which usually isn't the lowest at this charge: in r²SCAN a hydroxyl beside a metal–metal bond is often lower."], "nuclei": [{"nucleus": "²H of atom 168", "is": "an H on metal", "neighbours_(and_how_many_O_each_metal_has)": "Zn at 1.67 Å (5 O), Ga at 1.80 Å (4 O), Zn at 2.19 Å (4 O); nearest O at 2.35 and 2.50 Å", "C_Q_MHz": {"r²SCAN": 0.073, "LAK": 0.075, "HSE06": 0.077}, "η": {"r²SCAN": 0.19, "LAK": 0.19, "HSE06": 0.19}}, {"nucleus": "¹⁷O of atom 158", "is": "the most changed O within 4 Å", "neighbours_(and_how_many_O_each_metal_has)": "Ga at 1.81 Å (5 O), Zn at 2.00 Å (5 O), In at 2.06 Å (6 O), Zn at 2.45 Å (5 O)", "from_the_defect_Å": 2.5, "in_the_perfect_film": "Ga at 1.83 Å (5 O), Zn at 1.92 Å (5 O), In at 2.13 Å (6 O)", "moved_from_there_Å": 0.24, "in_the_perfect_film_in_r²SCAN": {"C_Q_MHz": 4.85, "η": 0.42}, "C_Q_MHz": {"r²SCAN": -3.84, "LAK": -3.64, "HSE06": -4.05}, "η": {"r²SCAN": 0.9, "LAK": 0.85, "HSE06": 0.88}}, {"nucleus": "⁶⁷Zn of atom 56", "is": "the nearest metal to an H on metal", "neighbours": "O at 2.00, 2.05, 2.12, 2.19 and 2.33 Å; H at 1.67 Å; nearest metal Ga at 2.82 Å", "from_the_defect_Å": 1.67, "in_the_perfect_film": "O at 1.92, 1.98, 2.09, 2.12 and 2.23 Å; nearest metal Ga at 2.72 Å", "moved_from_there_Å": 0.17, "in_the_perfect_film_in_r²SCAN": {"C_Q_MHz": -27.9, "η": 0.87}, "C_Q_MHz": {"r²SCAN": -14.1, "LAK": 14.7, "HSE06": 15.1}, "η": {"r²SCAN": 1.0, "LAK": 0.96, "HSE06": 0.91}}], "other_atoms_within_4_Å": {"columns": "the atom (and its neighbours), its distance from the defect in Å, C_Q in MHz in the perfect film in r²SCAN, the same here in r²SCAN, LAK and HSE06, and η here in r²SCAN", "rows": ["Ga 39 (4 O and 1 H, was 4 O) 1.80 -18.6 -10.3 -10.2 -10.8 0.68", "Zn 58 (4 O and 1 H, was 4 O) 2.19 -10.7 9.0 9.3 9.2 0.81", "O 123 (In2GaZn, was InGaZn) 2.35 4.76 5.22 4.88 5.45 0.37", "O 94 (InGaZn2) 2.50 3.90 3.51 3.32 3.64 0.60", "O 128 (Ga2Zn2) 2.51 3.97 4.30 4.16 4.43 0.57", "O 141 (Ga2Zn) 2.57 5.05 4.34 4.06 4.49 0.46", "O 74 (InZn3) 2.91 -1.45 -1.66 1.55 -1.81 0.94", "Ga 31 (5 O) 2.92 21.2 23.3 23.9 24.2 0.30", "O 157 (InGaZn) 3.07 4.60 4.22 3.96 4.39 0.62", "Ga 24 (4 O) 3.08 18.4 18.3 18.3 18.7 0.40", "O 153 (InGa2Zn) 3.14 2.72 2.83 2.69 2.92 0.82", "O 152 (In2Ga2) 3.20 2.91 2.92 2.71 3.09 0.53", "Zn 63 (4 O) 3.24 29.4 29.8 30.4 30.4 0.24", "Zn 61 (5 O, was 4 O) 3.63 -25.4 -25.1 -25.4 -26.2 0.24", "In 6 (5 O, was 6 O) 3.69 -167 -167 -165 -176 0.79", "O 92 (InGaZn2) 3.74 3.30 2.32 2.19 2.42 0.47", "O 140 (InGaZn2) 3.80 3.61 3.58 3.31 3.75 0.58", "O 127 (InGa2, was In2Ga2) 3.96 4.69 4.58 4.27 4.79 0.43"]}, "run_times": ["r²SCAN ground state, with core levels and field gradients, in VASP, 2 runs (168 to 169 atoms): 658 to 1,280 s each on 16 vCPUs (AMD EPYC, Intel Xeon).", "LAK ground state, with core levels and field gradients, in VASP (169 atoms): 989 s on 16 vCPUs (AMD EPYC).", "HSE06 ground state, with core levels and field gradients, in VASP (169 atoms): 2,210 s on 16 vCPUs (Intel Xeon)."]}